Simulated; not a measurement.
{"formula": "Y2Fe2C3", "space_group": "C2/m", "property": "magnetic ground state among collinear orders", "method": {"name": "r²SCAN", "program": "dft", "known_error": "On metals of V to Ni other than oxides and halides in our tests, it told rightly whether a magnet has a net moment or is an antiferromagnet in 82 of 96, made strong magnets' net moments 14% too large on average, and gave moments to 13 of 22 that have no magnetic order. Its competing phases and elements may have used any of our builds. Put on one zero, their energies agreed within 0.13 meV per atom in nine of ten, but about one magnetic run in fifty ended in another state."}, "notes": ["The moments are spins alone, and a site's is that within a sphere whose radius is about 0.4 of its atom's shortest bond.", "A label such as C2 counts that element's sites, in the structure's order.", "r²SCAN puts the magnetic metals Cr, Fe and Co too low in energy beside many of their compounds, so one that has been made can seem unstable, most of all where that element is among its competing phases.", "Plain r²SCAN's moments in the antiferromagnetic metals that we tested were about right where the measured ones are large, but 1 to 2 μB too high where those are about 2 μB or less. Plain r²SCAN also gives moments, small or large, to many metals that have no magnetic order."], "caution": "Some of these results are doubtful; see the notes after them.", "values": {"magnetic_order": "antiferromagnetic", "kind_of_order_is_decided_in_this_method": true, "net_moment_μB_per_formula_unit": 0.0, "site_moments_μB": {"Fe": [0.96, -0.96], "C2": [0.03, -0.03]}, "list_of_orders": [{"order": "the ground state's order (spins opposed in half of the Fe–Fe pairs at 2.44 Å, none at 5.26 Å, half at 5.27 Å and none at 5.93 Å)", "energy_meV_per_magnetic_atom": -4.3}, {"order": "spins opposed in half of the Fe–Fe pairs at 2.44 Å, all at 5.26 Å, half at 5.27 Å and all at 5.93 Å (0.7 μB on Fe)", "energy_meV_per_magnetic_atom": -3.1}, {"order": "spins opposed in half of the Fe–Fe pairs at 2.44 Å, none at 5.26 Å, half at 5.27 Å and all at 5.93 Å (0.6 μB on Fe)", "energy_meV_per_magnetic_atom": -2.9}, {"order": "spins opposed in half of the Fe–Fe pairs at 2.44 Å, all at 5.26 Å, half at 5.27 Å and none at 5.93 Å (0.3 μB on Fe)", "energy_meV_per_magnetic_atom": -0.3}, {"order": "no moments", "energy_meV_per_magnetic_atom": 0}]}, "structure": {"cell": {"a": 10.06, "b": 3.4, "c": 6.106, "beta": 123.85}, "sites": [["Y", "4i", 0.4301, 0, 0.6682], ["Fe", "4i", 0.2017, 0, 0.0842], ["C", "2a", 0, 0, 0], ["C", "4i", 0.1947, 0, 0.7525]], "relaxed_in": "r²SCAN", "starting_structure": "a calculated one from the Open Quantum Materials Database"}, "ground_state": {"method": "r²SCAN", "program": "dft", "energy_above_hull_meV_per_atom": 117}, "notes_on_the_results": {"notes": ["By their coarse meshes of k-points, the list's energies can be several meV off.", "Spins are opposed in half of the Fe–Fe pairs at 2.45 Å and in all at 3.40 Å. DFT often gives a metal weak moments that the real one lacks, so this one's may not be real.", "This is the lowest state found from 21 collinear starts. The list's distances and energies, per Fe, are from rougher runs with fewer k-points, on the structure relaxed from parallel spins. With the two compared states relaxed and with the full k-points, this state lies 7.8 meV per Fe below the state without moments."]}}